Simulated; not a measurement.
{"material": "amorphous InGaZnO₄", "defect": "Ni in place of Zn", "method": "These results are calculated by density functional theory, in the hybrid HSE06 unless a key names another functional. The film is modelled by 6 periodic cells, with no surface, which were chosen from 8 for a low energy and a wide gap. First the learned potential PET-MAD-S 1.6 quenched them from the melt at about 60 K/ps, with springs to keep hot anions from pairing. r²SCAN then aged each by keeping whichever of over 100 local disturbances lowered it, and r²SCAN+rVV10 relaxed it to zero stress. Plain r²SCAN then relaxed its atoms once more. Each site is a random Zn atom of a cell. The film only relaxes about the defect, and isn't melted or annealed with it, so an impurity that was there during growth may be bonded otherwise. Our plane-wave PAW DFT code relaxed each charge at fixed volume and spin, first in r²SCAN (500 eV) from distorted starts and from the neighbouring charges' structures, and then in HSE06 (450 eV) from the best of those, and at some sites also from the bond that two holes make in the cell with nothing added, at the k-point (¼, ¼, ¼), with Γ too for the band edges. Spin–orbit coupling and zero-point motion are left out. Charged cells have Kumagai and Oba's correction, and vertical levels that of Gake et al., both in our own code, with the film's dielectric constants from perturbation theory in r²SCAN, at Γ in one to three of its cells. A carrier that is trapped away from the defect gets a point charge of its own, even in a neutral cell. Where such a neutral has one pair and no spin, the defect's point charge is shifted by the dipole of the ions' moves. With a distant carrier the correction is rough, and can be off by more than the error stated below.", "known_error": "In our tests, mostly on vacancies, H and main-group guests in oxides and nitrides, a site's thermodynamic level in HSE06 moved by 0.05 eV in VASP at the same structures (root mean square), by 0.2 in a cell four times as large, and by 0.2 with 60% more starts, which moved a mean of six sites by 0.1. Most hardly moved, and a few by 1 eV or more. Those starts moved HSE06's vertical levels by 0.4 eV, and formation energies in both HSE06 and r²SCAN by 0.2, apart from two sites in Si₃N₄. Where we compared them, HSE06's gaps of such cells lay from about 1.5 eV under measured ones (SiO₂ and AlN) to about 1 over (Nb₂O₅), so whether a level near an edge is in a real film's gap isn't settled.", "check_against_measurements": "In HSE06, eleven vertical levels in amorphous oxides were 0.9 eV from measured absorption, photoemission and detrapping energies (root mean square), which misses our bar of 0.6, though an absorption also has the attraction that these leave out. The error in a change was 1.2 eV, against 2.1 for predicting none. HSE06's thermodynamic levels in two silicate glasses failed against redox potentials in melts: under 80% of pairs were in order, and changes were worse than predicting none. A melt compensates each charge and these cells don't, and the errors follow the defect's charge, by about 1 eV for each unit.", "definitions": "A level is the Fermi level at which two relaxed charges are equal in energy, whatever barrier lies between them. A vertical level keeps the atoms of its first charge, and has no attraction between electron and hole. Each method's edges are its own highest filled and lowest empty levels of the same cell with nothing added. They can be tail states, and they and the film's own traps can lie on the miscoordinated atoms that a fast quench leaves. U is the level at which a charge gains an electron less that at which it loses one. It is given only at sites where every carrier is on or beside the defect, and the spin on the Ni changes in both steps with no bond between anions made or broken, so its mean needn't be the difference of the mean levels. A carrier counts as spread if under about half of it lies in a sphere of 15 atoms' volume. So small a cell can't hold a shallow, hydrogen-like state. A state with no unpaired electron is spin-restricted. Each method has its own state of each charge, which is the lowest that it found before any correction, except that one with a spread carrier has to be 0.7 eV lower to count, and one with a carrier trapped elsewhere 0.5 eV. Charges that weren't tried can be lower, as the film itself can trap further carriers. A bond is any contact within 0.45 Å of the covalent radii's sum that no third atom bridges at over 80°. But two cations, or two anions, that have two N or O neighbours in common count as bonded only if they share a filled orbital near the gap. Formation energies have the Fermi level at the method's own valence edge, and exchange atoms with fcc Ni and hcp Zn. They leave out what the glass itself gained, where undoing the defect shows a gain. If the Ni held all the change, its formal valence would be the charge plus 2. An atom's spin or share is that in its Voronoi cell. Where a state lists contacts between the film's cations, two that have an N or O neighbour in common appear only if they share a filled orbital near the gap. A real bond can be missing from that list.", "charges_tried": ["+2", "+1", "0", "−1"], "site": "2 of 6", "place_angstrom": [3.84, 5.79, 6.11], "bonds_of_the_Zn_that_was_there_in_r2scan": "O at 1.89, O at 1.97, O at 2.01, O at 2.11, O at 2.22 Å", "the_host_cells_atoms_by_number_of_bonds_in_r2scan": {"Ga": {"4": 6, "5": 8, "6": 1}, "In": {"5": 10, "6": 5}, "O": {"3": 24, "4": 36}, "Zn": {"4": 9, "5": 6}}, "structure_before_relaxing_made_from_the_r2scan_host": {"lattice_angstrom": [[10.762, 0.066, 0.097], [0.063, 10.805, 0.177], [0.095, 0.18, 10.939]], "positions_angstrom": {"Ga1": [2.59, 1.94, 9.95], "Ga2": [9.46, 5.18, 1.3], "Ga3": [8.39, 5.13, 3.94], "Ga4": [1.26, 4.55, 8.1], "Ga5": [6.29, 9.72, 11.12], "Ga6": [4.01, 0.73, 1.12], "Ga7": [6.74, 2.55, 2.58], "Ga8": [10.68, 6.8, 5.81], "Ga9": [8.2, 8.57, 4.91], "Ga10": [0.87, 7.82, 10.65], "Ga11": [3.27, 10.95, 4.59], "Ga12": [10.82, 9.31, 8.26], "Ga13": [5.03, 8.96, 6.16], "Ga14": [10.84, 10.17, 5.41], "Ga15": [7.65, 3.0, 7.92], "In16": [9.28, 6.02, 9.02], "In17": [0.11, 2.49, 3.29], "In18": [4.53, 4.32, 8.61], "In19": [1.58, 4.73, 0.12], "In20": [3.79, 6.86, 1.08], "In21": [5.02, 1.25, 7.4], "In22": [2.47, 7.81, 7.76], "In23": [6.45, 4.66, 0.59], "In24": [7.12, 6.26, 6.6], "In25": [5.58, 7.35, 9.18], "In26": [9.94, 1.98, 0.24], "In27": [10.5, 1.49, 8.12], "In28": [7.66, 9.73, 8.04], "In29": [9.11, 10.71, 2.88], "In30": [1.54, -0.77, 1.87], "O31": [0.79, 1.58, 9.8], "O32": [6.65, 2.2, 6.33], "O33": [8.01, 4.81, 7.81], "O34": [10.56, 5.55, 7.14], "O35": [3.7, 5.92, 4.23], "O36": [1.93, 3.27, 3.97], "O37": [2.5, 5.78, 7.56], "O38": [8.74, 2.41, 9.47], "O39": [5.19, 3.3, 3.35], "O40": [0.21, 6.23, 1.0], "O41": [3.24, 0.99, 2.78], "O42": [0.17, 4.73, 9.59], "O43": [0.91, 6.65, 4.17], "O44": [9.47, 10.35, 9.03], "O45": [1.7, 10.01, 4.28], "O46": [2.45, 6.85, 10.43], "O47": [6.78, 5.02, 4.88], "O48": [5.78, 6.3, 1.88], "O49": [5.98, 2.78, 8.81], "O50": [10.55, 3.63, 1.44], "O51": [3.52, 1.16, 5.84], "O52": [9.92, 0.97, 4.46], "O53": [4.34, 8.73, 8.19], "O54": [4.11, 3.74, 6.53], "O55": [4.89, 8.53, 10.82], "O56": [5.25, 6.01, 7.52], "O57": [10.02, 9.07, 4.0], "O58": [6.51, 7.97, 5.59], "O59": [0.98, 3.03, 7.03], "O60": [4.65, 9.75, 4.46], "O61": [8.87, 6.41, 2.65], "O62": [7.66, 8.47, 0.38], "O63": [3.41, 2.37, 0.53], "O64": [7.3, 1.08, 3.52], "O65": [8.87, 6.82, 5.34], "O66": [8.54, 0.46, 0.73], "O67": [9.07, 2.29, 6.86], "O68": [7.85, 4.05, 2.41], "O69": [2.81, 10.54, 0.41], "O70": [7.53, 7.61, 8.38], "O71": [5.66, 10.69, 1.51], "O72": [9.84, 4.11, 4.41], "O73": [6.04, 10.35, 6.89], "O74": [6.3, 2.59, 0.79], "O75": [10.92, 0.94, 1.97], "O76": [0.5, 8.24, 6.59], "O77": [1.64, 9.1, 9.21], "O78": [10.29, 7.79, 9.43], "O79": [2.63, 3.78, 9.35], "O80": [3.59, 0.92, 8.82], "O81": [8.37, 5.52, 10.86], "O82": [0.57, 10.71, 7.01], "O83": [2.87, 4.91, 1.76], "O84": [3.44, 7.96, 5.93], "O85": [5.09, 5.59, 10.27], "O86": [6.61, 10.75, 9.64], "O87": [8.71, 9.92, 6.14], "O88": [10.83, 8.96, 1.07], "O89": [7.55, 9.1, 3.23], "O90": [2.63, 8.15, 2.28], "Zn91": [9.31, 9.74, 10.92], "Zn92": [3.38, 3.04, 2.48], "Zn93": [2.5, 2.79, 5.85], "Zn94": [7.36, 7.53, 2.01], "Zn95": [2.01, 5.19, 3.55], "Zn96": [7.1, 1.61, 10.35], "Zn97": [2.75, 7.88, 4.16], "Zn98": [6.07, 10.35, 3.41], "Zn99": [5.56, 3.35, 5.28], "Zn100": [5.35, 5.39, 3.52], "Zn101": [10.04, 3.86, 6.28], "Zn102": [10.63, 7.55, 2.73], "Zn103": [8.13, 1.13, 5.47], "Zn104": [3.49, 9.87, 9.66], "Ni105": [3.84, 5.79, 6.11]}}, "gap_in_hse06_ev": 2.61, "gap_in_r2scan_ev": 1.39, "levels": [{"charges": "+2/+1", "above_valence_edge_in_hse06_ev": -0.04, "below_conduction_edge_in_hse06_ev": 2.66, "above_valence_edge_in_r2scan_ev": -0.39, "notes_on_hse06": ["Here it lies below the valence edge, so charge +2 is at best metastable."]}, {"charges": "+1/0", "above_valence_edge_in_hse06_ev": 1.49, "below_conduction_edge_in_hse06_ev": 1.13, "above_valence_edge_in_r2scan_ev": 1.09}, {"charges": "0/−1", "above_valence_edge_in_hse06_ev": null, "below_conduction_edge_in_hse06_ev": null, "notes_on_hse06": ["Here there is no value, as a carrier is spread over the cell at charge −1."]}], "vertical_levels": [{"from_charge": "+2", "to_charge": "+1", "above_valence_edge_in_hse06_ev": 0.87, "below_conduction_edge_in_hse06_ev": 1.74}, {"from_charge": "+1", "to_charge": "0", "above_valence_edge_in_hse06_ev": 2.8, "below_conduction_edge_in_hse06_ev": -0.19, "notes_on_hse06": ["Here it lies within the conduction band."]}, {"from_charge": "0", "to_charge": "+1", "above_valence_edge_in_hse06_ev": 0.22, "below_conduction_edge_in_hse06_ev": 2.39}], "u_by_charge_in_hse06_ev": {"+1": 1.53}, "states_in_hse06": [{"charge": "+2", "unpaired_electrons": 2, "carriers": "on or beside the defect", "formation_energy_in_r2scan_ev": 0.32, "correction_included_in_hse06_ev": 0.59, "bonds_of_the_added_Ni": "O at 1.75, O at 1.82, O at 1.83, O at 1.86, O at 1.89 Å", "atoms_with_most_spin": [{"atom": "Ni105", "spin": 1.37}, {"atom": "O37", "spin": 0.27, "from_the_added_atom_angstrom": 1.8, "bonds": "Ni at 1.83, Ga at 1.90, In at 2.06 Å"}, {"atom": "O35", "spin": 0.2, "from_the_added_atom_angstrom": 1.8, "bonds": "Ni at 1.75, Zn at 1.93, Zn at 2.02 Å"}, {"atom": "O56", "spin": 0.19, "from_the_added_atom_angstrom": 1.9, "bonds": "Ni at 1.86, In at 2.18, In at 2.19, In at 2.23 Å"}], "other_minima": [{"uncorrected_energy_over_this_in_hse06_ev": -0.46, "unpaired_electrons": 2, "carriers": "some trapped elsewhere in the film"}, {"uncorrected_energy_over_this_in_hse06_ev": -0.05, "unpaired_electrons": 4, "carriers": "some trapped elsewhere in the film"}, {"uncorrected_energy_over_this_in_hse06_ev": 0.2, "unpaired_electrons": 0}], "unpaired_electrons_tried_in_either_method": [0, 2, 4], "starts": {"HSE06": 4, "r²SCAN": 19}, "largest_force_ev_per_angstrom": 0.028, "relaxed_positions_of_atoms_that_moved_over_0.15_angstrom": {"In21": [5.18, 1.09, 7.6], "O35": [3.74, 5.63, 4.44], "O37": [2.43, 5.8, 7.36], "O51": [3.79, 1.42, 5.74], "O54": [4.03, 3.99, 6.47], "O84": [3.57, 7.62, 5.87], "Zn97": [2.59, 8.08, 4.25], "Zn99": [5.29, 2.98, 5.26]}}, {"charge": "+1", "unpaired_electrons": 1, "carriers": "on or beside the defect", "lowest_of_the_charges_tried_at_fermi_levels": "below 1.49 eV", "formation_energy_in_r2scan_ev": -0.07, "correction_included_in_hse06_ev": 0.16, "bonds_of_the_added_Ni": "O at 1.80, O at 1.85, O at 1.86, O at 1.94, O at 1.96 Å", "atoms_with_most_spin": [{"atom": "Ni105", "spin": 0.94}], "other_minima": [{"uncorrected_energy_over_this_in_hse06_ev": 0.42, "unpaired_electrons": 3}], "unpaired_electrons_tried_in_either_method": [1, 3], "starts": {"HSE06": 2, "r²SCAN": 11}, "largest_force_ev_per_angstrom": 0.029, "relaxed_positions_of_atoms_that_moved_over_0.15_angstrom": {"O35": [3.68, 5.78, 4.31], "O51": [3.65, 1.33, 5.83], "O54": [4.09, 4.02, 6.35], "O84": [3.54, 7.66, 5.91]}}, {"charge": "0", "unpaired_electrons": 2, "carriers": "on or beside the defect", "lowest_of_the_charges_tried_at_fermi_levels": "above 1.49 eV", "formation_energy_in_r2scan_ev": 1.02, "bonds_of_the_added_Ni": "O at 1.91, O at 1.99, O at 2.00, O at 2.06, O at 2.08 Å", "atoms_with_most_spin": [{"atom": "Ni105", "spin": 1.72}], "unpaired_electrons_tried_in_either_method": [0, 2], "starts": {"HSE06": 1, "r²SCAN": 10}, "largest_force_ev_per_angstrom": 0.019}, {"charge": "−1", "unpaired_electrons": 3, "carriers": "some spread over the cell", "bonds_of_the_added_Ni": "O at 1.91, O at 1.99, O at 2.00, O at 2.05, O at 2.08 Å", "atoms_with_most_spin": [{"atom": "Ni105", "spin": 1.72}], "other_minima": [{"uncorrected_energy_over_this_in_hse06_ev": 0.0, "unpaired_electrons": 1}], "unpaired_electrons_tried_in_either_method": [1, 3], "starts": {"HSE06": 4, "r²SCAN": 12}, "largest_force_ev_per_angstrom": 0.019}]}